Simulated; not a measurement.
{"formula": "TaW", "space_group": "Pm-3m", "property": "orbital make-up of the electronic states", "method": {"name": "r²SCAN, with Löwdin's projections of the states", "program": "our DFT code", "known_error": "In our tests on 61 crystals, our DFT code and VASP agreed within 0.05 eV on a centre and 1 point on a share nine times in ten, but another choice of orbitals often changes a share by 10 to 60% of itself, and typically moves a centre by 0.1 eV, or by 0.3 for an early metal's d and 0.7 for a metal's p."}, "notes": ["Our DFT code projects the states on free atoms' orbitals, made orthogonal by Löwdin's method, and our own script averages over energy, so counts and shares are approximate.", "A shell's centre is the mean energy of the middle 80% of its filled states, over all its element's atoms, and its marks are the means around their 10% and 90% points. Its count includes its share of the bonds, so a formally empty shell has one too.", "Energies are from the Fermi level, and states are counted down to −17 eV. A shell may have gaps between its marks, so its centre is a mean and needn't be a level. Weight in a distant band can pull a mark far out, and the centre too.", "Densities of states are of both spins, and are converged to about 5%, except beside narrow peaks and in dips. Those at the Fermi level are averaged over about 0.1 eV, so beside a steep edge they take in its tail.", "The rest of the states lies in shells that aren't named, such as most elements' outer s, or in no orbital, as between the atoms. Most metals' empty p shells aren't projected on, so their neighbours' counts and shares take in part of that weight.", "These states are calculated without spin–orbit coupling, which would split Ta 5d and W 5d."], "structure": {"cell": {"a": 3.227}, "sites": [["Ta", "1a", 0, 0, 0], ["W", "1b", 0.5, 0.5, 0.5]], "relaxed_in": "r²SCAN", "starting_structure": "a calculated one from the Open Quantum Materials Database"}, "values": {"filled_shells": {"Ta 5d": {"electrons_per_atom": 4.0, "centre_eV": -2.11, "lower_mark_eV": -4.3, "upper_mark_eV": -0.5}, "W 5d": {"electrons_per_atom": 5.0, "centre_eV": -2.0, "lower_mark_eV": -4.1, "upper_mark_eV": -0.5}}, "states_at_the_fermi_level_per_eV_per_atom": 0.78, "mean_states_per_eV_per_atom_in_ranges_from_the_fermi_level": {"−1.5 to 0 eV": 1.3, "−0.3 to 0 eV": 0.94, "0 to 0.3 eV": 0.55, "0 to 1.5 eV": 0.38}, "shares_at_the_fermi_level_percent": {"W 5d": 52, "Ta 5d": 34, "the rest": 15}, "states_at_the_fermi_level_per_eV_per_atom_of_its_element": {"Ta 5d": 0.53, "W 5d": 0.81}}, "ground_state": {"method": "r²SCAN", "program": "our DFT code", "energy_above_hull_meV_per_atom": 9, "magnetic_order": "none"}, "notes_on_the_results": {"notes": ["Within 1.5 eV of the Fermi level the density of states, per eV and atom and averaged over about 0.1 eV, is highest (1.78) at −0.75 eV. It stays above half of that from −2.28 to −0.08 eV. Within 1.5 eV of the Fermi level it is lowest (0.21) at the upper end of that range.", "The remaining notes are on the crystal's structure and ground state.", "The crystal lies 9 meV per atom above another structure of this formula, one from OQMD in space group Imma."]}, "run_times": {"this_property": ["Our DFT code, r²SCAN single point with density of states (2 atoms, 11×11×11 k-mesh, 20×20×20 k-mesh for the density of states): 5 s on 4 vCPUs (Intel Xeon)."]}}